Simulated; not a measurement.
{"material": "amorphous SiO₂/largely crystalline HfO₂ with an oxide layer of 50% Sc and 50% Tc", "family": "dipole layers between amorphous silica and largely crystalline hafnia", "design": {"dopant": "Sc", "codopant": "Tc", "share": 50}, "added_cations_1e14_per_cm2": {"Sc": 3.63, "Tc": 3.63}, "method": "Learned potentials made this structure. NEP89 quenched the two films, and PET-MAD relaxed them, and then, with every mass set to 25 u, melted the middle of the stack at 5000 K, held it at 3200 K for 4.5 ps, cooled it to 1400 K in 9 ps and then to 100 K, and relaxed it. r²SCAN at 500 eV (PAW, Γ point, dipole correction) then relaxed it for up to 12 steps, towards 0.12 eV/Å. Atoms tagged 0 stayed where the potentials put them, and those tagged 2 moved as one body. The undoped stacks' and crystalline oxides' values were calculated beforehand in the DFT code, with the same PAW files. A threshold shift is the vacuum step of a blank, which is the same stack with a layer of HfO₂, less this stack's. In trials with Tc alone, no chain of bonds joined the silica to the hafnia in 8 of 11 cells. The shift of such a cell is that of two separate faces with the oxide between them, and not of a bonded gate stack.", "check_against_measurements": "This method missed its check: for six elements, differences between mean shifts were 0.32 V off, where 0.25 was allowed and predicting no change gives 0.44. That supports a large change's direction, and not its size. The other quantities are unchecked. Measured with Sc alone, in other stacks: −0.05 V for a whole film of its oxide, with fixed charge taken out (Adachi et al., ECS Transactions 11(4), 157, 2007). No measured shift was compared for Tc.", "limits": "There is no silicon channel, gate metal or fixed charge, and the layer was put at the interface by hand. The potentials have no explicit long-range electrostatics. PET-MAD's energies favour large dipoles more than r²SCAN's do, so it probably exaggerates differences between layers. The slab's free faces can set its gap. The melt's height is fixed by an assumed volume for each oxide, which the added thickness mostly repeats.", "note": "This is one small glass. Its step scatters from glass to glass by 0.6 to 1.2 V, depending on the layer, so only the mean of many is a prediction. A state's shares are as the DFT code divides it among the atoms, and another division would give other shares.", "zero_of_the_shifts": "The blank only adds HfO₂ to HfO₂, which should shift nothing, yet its vacuum step lies 0.26 ± 0.05 V from that of the stack with no layer, for an unknown cause. So the zero of these shifts is unsure by about that much, and those from the blank were mostly more negative than the measured ones. This layer's mean shift is negative from the blank and positive from the stack with no layer, so the calculation doesn't show which way it moves a threshold.", "threshold_shift_of_all_cells_V": {"mean": -0.241, "standard_error": 0.084, "cells": 105, "mean_from_the_stack_with_no_layer": 0.039}, "r2SCAN": {"vacuum_step_hafnia_less_silica_eV": -1.07, "slab_gap_eV": 1.271, "highest_filled_state_shares": {"Si": 0.04, "O": 0.95, "Hf": 0.0, "Sc": 0.01, "Tc": 0.0}, "lowest_empty_state_shares": {"Si": 0.0, "O": 0.49, "Hf": 0.02, "Sc": 0.0, "Tc": 0.49}, "threshold_shift_V": -0.41, "largest_force_left_eV_per_angstrom": 0.194, "dopants": {"Sc": {"effective_coordination_number": 4.69, "oxygen_bond_angstrom": 2.074, "share_of_its_oxygens_on_Si": 0.19, "share_of_its_oxygens_on_Hf": 0.56}, "Tc": {"effective_coordination_number": 3.86, "oxygen_bond_angstrom": 1.72, "share_of_its_oxygens_on_Si": 0.06, "share_of_its_oxygens_on_Hf": 0.44}}, "Si_O_Si_bridges": 45, "oxygens_on_one_Si": 6, "O_O_bonds": 0}, "structure_from_the_learned_potentials": {"cell_angstrom": [10.5, 10.5, 30.0], "elements": "Si O Si O O O O O O Si O O Si O O O Si O O O Si O O O Si O O O O O Si O Si Si Si Si Si Si O O O O O Si Si O O O Si O O Si O Si Si O O Si O Si O O O O Si O O O O O Si O O Hf O O O O O O O O Hf Hf O Hf O O Hf O O O O O O O O O Hf Hf Hf Hf Hf Hf Hf O Hf O O O O O Hf Hf Hf Hf O O O Hf O O O Hf O O O Hf O O O O O Hf Hf O O O O Hf O Hf O O O O O O O O O O O Sc O O Sc Sc O Sc O O O Tc O Tc Tc O Tc O O O", "tags": "0010100110000100011111110000010100001110001101101101011001100100011011102112212211121121212121122212121112211112112122112222112222121221121212211111111111111111111111111111", "positions_angstrom": [[4.132, 8.754, 5.714], [2.688, 8.373, 5.012], [0.292, 8.641, 12.483], [7.721, 10.191, 6.075], [9.2, 8.541, 11.949], [3.812, 10.216, 6.321], [1.936, 1.716, 5.832], [4.136, 3.03, 9.957], [5.468, 8.375, 10.743], [5.612, 3.394, 6.425], [0.353, 2.418, 7.922], [10.269, 0.332, 6.428], [8.254, 7.881, 8.249], [9.458, 2.97, 10.06], [8.756, 3.938, 7.684], [3.432, 5.638, 8.132], [9.342, 2.672, 8.515], [2.22, 1.43, 10.703], [0.799, 4.522, 11.479], [6.666, 3.576, 10.6], [4.758, 6.932, 10.693], [5.291, 5.586, 9.883], [8.81, 4.117, 12.235], [1.269, 6.206, 9.514], [0.407, 1.832, 6.383], [3.043, 1.366, 8.101], [9.001, 9.326, 8.232], [4.945, 4.82, 6.002], [0.233, 7.231, 5.333], [1.063, 7.298, 11.951], [9.237, 6.753, 5.772], [3.39, 7.469, 9.966], [8.638, 3.799, 6.057], [2.546, 6.866, 8.757], [3.883, 5.871, 6.577], [1.753, 7.31, 5.859], [0.618, 6.074, 10.967], [7.282, 3.541, 12.12], [4.57, 0.37, 10.186], [9.83, 2.774, 5.556], [2.514, 5.866, 5.682], [5.71, 3.415, 8.03], [0.017, 2.003, 12.102], [1.344, 0.992, 11.99], [7.04, 8.724, 5.856], [7.425, 2.06, 12.665], [0.646, 10.041, 11.675], [8.46, 1.379, 8.037], [5.434, 3.95, 9.589], [7.651, 5.266, 16.024], [4.424, 7.41, 6.602], [8.43, 7.295, 11.202], [5.634, 8.903, 5.051], [6.104, 6.182, 13.097], [10.072, 3.46, 11.486], [9.16, 6.843, 7.395], [8.917, 5.226, 5.344], [3.52, 1.526, 9.704], [7.822, 7.605, 9.746], [3.354, 1.25, 6.533], [6.888, 8.104, 7.377], [9.528, 6.198, 10.81], [7.098, 3.296, 5.76], [4.581, 2.198, 6.021], [8.854, 0.055, 7.187], [4.356, 9.959, 12.703], [6.82, 10.253, 11.63], [1.863, 7.658, 7.479], [7.285, 6.69, 12.116], [6.375, 4.52, 13.129], [5.283, 9.895, 11.341], [8.114, 7.74, 5.109], [9.109, 1.496, 24.934], [0.42, 10.155, 20.784], [4.095, 9.741, 18.422], [6.3, 1.493, 24.984], [9.11, 4.998, 24.932], [7.439, 8.933, 16.148], [1.37, 3.245, 23.172], [3.865, 8.494, 24.935], [5.504, 0.464, 20.545], [7.858, 1.582, 21.342], [3.47, 6.828, 20.771], [10.404, 10.243, 24.561], [10.493, 4.636, 20.751], [1.616, 3.21, 20.873], [3.86, 1.501, 24.93], [6.03, 7.112, 17.663], [7.737, 1.495, 23.461], [5.53, 4.261, 17.49], [3.901, 6.744, 22.975], [3.599, 1.921, 18.019], [9.116, 8.496, 24.935], [2.742, 7.083, 18.825], [7.94, 3.504, 19.019], [3.857, 4.998, 24.936], [6.299, 4.994, 24.985], [3.895, 3.252, 22.975], [7.311, 10.264, 20.607], [5.154, 6.745, 24.561], [3.733, 0.326, 14.394], [2.488, 4.996, 23.459], [2.388, 8.966, 17.623], [8.906, 3.266, 20.882], [9.555, 6.495, 20.944], [6.62, 3.245, 23.172], [10.407, 6.745, 24.556], [5.371, 3.026, 19.93], [1.548, 3.312, 18.856], [6.401, 1.55, 17.825], [4.964, 5.93, 19.647], [9.146, 3.244, 22.978], [8.933, 9.279, 17.756], [4.231, 6.145, 17.68], [7.737, 4.995, 23.461], [3.777, 10.106, 20.482], [9.149, 10.243, 22.977], [1.05, 4.996, 24.982], [0.001, 8.242, 20.953], [6.553, 7.338, 19.664], [1.05, 1.494, 24.988], [6.306, 8.496, 24.986], [6.623, 10.244, 23.169], [5.149, 3.245, 24.559], [4.939, 8.296, 20.6], [0.395, 9.128, 17.102], [6.625, 6.746, 23.174], [5.157, 10.243, 24.559], [1.373, 10.245, 23.173], [3.9, 10.242, 22.978], [7.991, 5.033, 21.395], [9.15, 6.746, 22.975], [9.042, 0.414, 16.674], [2.492, 8.496, 23.461], [2.486, 1.496, 23.462], [0.013, 1.951, 20.853], [2.591, 5.003, 21.306], [1.376, 6.747, 23.167], [9.01, 7.299, 16.98], [10.4, 3.244, 24.561], [3.755, 2.291, 15.532], [7.741, 8.495, 23.462], [1.056, 8.494, 24.984], [1.766, 10.054, 19.359], [8.97, 6.87, 14.346], [1.238, 2.116, 16.402], [9.252, 10.236, 19.608], [8.448, 6.792, 19.391], [2.485, 10.079, 15.824], [4.716, 6.444, 12.272], [5.412, 10.449, 15.471], [2.574, 8.593, 21.377], [4.64, 2.378, 13.166], [8.487, 0.467, 12.226], [7.575, 8.41, 21.326], [6.982, 9.237, 18.787], [7.496, 0.445, 15.389], [0.345, 10.312, 15.36], [6.52, 2.61, 15.267], [5.485, 9.067, 17.032], [0.511, 8.878, 14.037], [3.806, 7.8, 16.614], [2.538, 1.389, 21.269], [5.013, 3.186, 14.641], [6.276, 6.954, 14.518], [2.404, 2.907, 17.366], [7.929, 6.879, 15.655], [1.985, 0.968, 13.462], [6.289, 3.094, 18.54], [4.564, 4.808, 14.908], [2.91, 4.558, 16.961], [8.94, 0.187, 14.096]]}, "structure_after_r2SCAN": {"cell_angstrom": [10.5, 10.5, 30.0], "elements": "Si O Si O O O O O O Si O O Si O O O Si O O O Si O O O Si O O O O O Si O Si Si Si Si Si Si O O O O O Si Si O O O Si O O Si O Si Si O O Si O Si O O O O Si O O O O O Si O O Hf O O O O O O O O Hf Hf O Hf O O Hf O O O O O O O O O Hf Hf Hf Hf Hf Hf Hf O Hf O O O O O Hf Hf Hf Hf O O O Hf O O O Hf O O O Hf O O O O O Hf Hf O O O O Hf O Hf O O O O O O O O O O O Sc O O Sc Sc O Sc O O O Tc O Tc Tc O Tc O O O", "tags": "0010100110000100011111110000010100001110001101101101011001100100011011102112212211121121212121122212121112211112112122112222112222121221121212211111111111111111111111111111", "positions_angstrom": [[4.132, 8.754, 5.714], [2.688, 8.373, 5.012], [0.249, 8.479, 12.335], [7.721, 10.191, 6.075], [9.16, 8.334, 11.878], [3.812, 10.216, 6.321], [1.936, 1.716, 5.832], [4.2, 2.892, 9.985], [5.497, 8.199, 10.572], [5.612, 3.394, 6.425], [0.353, 2.418, 7.922], [10.269, 0.332, 6.428], [8.254, 7.881, 8.249], [9.478, 2.882, 10.072], [8.756, 3.938, 7.684], [3.432, 5.638, 8.132], [9.342, 2.672, 8.515], [2.244, 1.252, 10.641], [0.841, 4.412, 11.409], [6.757, 3.557, 10.504], [4.717, 6.808, 10.666], [5.234, 5.473, 9.873], [8.869, 3.994, 12.268], [1.248, 6.102, 9.389], [0.407, 1.832, 6.383], [3.043, 1.366, 8.101], [9.001, 9.326, 8.232], [4.945, 4.82, 6.002], [0.233, 7.231, 5.333], [1.045, 7.18, 11.77], [9.237, 6.753, 5.772], [3.314, 7.391, 10.043], [8.638, 3.799, 6.057], [2.546, 6.866, 8.757], [3.883, 5.871, 6.577], [1.753, 7.31, 5.859], [0.602, 5.929, 10.833], [7.356, 3.406, 12.017], [4.603, 0.224, 10.068], [9.83, 2.774, 5.556], [2.514, 5.866, 5.682], [5.71, 3.415, 8.03], [0.114, 1.908, 12.102], [1.349, 0.817, 11.909], [7.04, 8.724, 5.856], [7.503, 1.891, 12.402], [0.511, 9.932, 11.564], [8.46, 1.379, 8.037], [5.448, 3.863, 9.585], [7.66, 4.63, 15.636], [4.424, 7.41, 6.602], [8.412, 7.092, 11.128], [5.634, 8.903, 5.051], [6.084, 5.938, 12.981], [10.122, 3.341, 11.491], [9.16, 6.843, 7.395], [8.917, 5.226, 5.344], [3.557, 1.416, 9.678], [7.821, 7.515, 9.711], [3.354, 1.25, 6.533], [6.888, 8.104, 7.377], [9.504, 6.001, 10.703], [7.098, 3.296, 5.76], [4.581, 2.198, 6.021], [8.854, 0.055, 7.187], [4.328, 9.657, 12.504], [6.816, 10.051, 11.533], [1.863, 7.658, 7.479], [7.253, 6.482, 12.017], [6.371, 4.303, 13.033], [5.294, 9.704, 11.19], [8.114, 7.74, 5.109], [9.054, 0.457, 24.576], [0.378, 9.073, 20.536], [4.03, 8.877, 18.123], [6.245, 0.454, 24.627], [9.055, 3.959, 24.574], [7.448, 8.385, 15.946], [1.315, 2.205, 22.815], [3.81, 7.455, 24.578], [5.44, -0.498, 20.237], [7.782, 0.586, 21.006], [3.39, 5.842, 20.338], [10.349, 9.204, 24.203], [10.439, 3.62, 20.412], [1.566, 2.191, 20.58], [3.805, 0.462, 24.572], [6.013, 6.319, 17.213], [7.682, 0.456, 23.104], [5.608, 3.372, 17.163], [3.846, 5.704, 22.618], [3.469, 1.078, 17.585], [9.061, 7.457, 24.577], [2.691, 6.218, 18.393], [7.963, 2.473, 18.629], [3.802, 3.959, 24.578], [6.244, 3.955, 24.628], [3.84, 2.212, 22.618], [7.219, 9.254, 20.371], [5.099, 5.706, 24.203], [3.623, -0.304, 14.295], [2.434, 3.957, 23.102], [2.304, 8.129, 17.319], [8.876, 2.211, 20.54], [9.42, 5.429, 20.57], [6.565, 2.206, 22.814], [10.352, 5.706, 24.199], [5.364, 2.055, 19.544], [1.316, 2.292, 18.522], [6.362, 0.642, 17.341], [4.874, 5.034, 19.141], [9.091, 2.204, 22.62], [8.896, 8.644, 17.517], [4.212, 5.358, 17.156], [7.682, 3.956, 23.103], [3.72, 9.141, 20.191], [9.094, 9.204, 22.619], [0.995, 3.956, 24.625], [-0.109, 7.169, 20.502], [6.474, 6.414, 19.259], [0.995, 0.455, 24.631], [6.251, 7.457, 24.629], [6.568, 9.205, 22.811], [5.094, 2.206, 24.201], [4.852, 7.309, 20.296], [0.299, 8.445, 16.818], [6.57, 5.707, 22.817], [5.102, 9.204, 24.202], [1.318, 9.206, 22.815], [3.845, 9.202, 22.62], [7.924, 3.929, 21.064], [9.095, 5.707, 22.617], [9.024, -0.139, 16.557], [2.437, 7.457, 23.103], [2.431, 0.456, 23.104], [-0.002, 0.921, 20.595], [2.547, 3.996, 20.916], [1.321, 5.708, 22.809], [8.896, 6.617, 16.894], [10.345, 2.204, 24.204], [3.765, 1.705, 15.146], [7.686, 7.456, 23.104], [1.002, 7.454, 24.626], [1.691, 9.112, 19.078], [8.954, 6.458, 14.222], [1.132, 1.416, 15.955], [9.184, 9.317, 19.42], [8.222, 5.559, 19.066], [2.416, 9.442, 15.674], [4.684, 6.314, 12.242], [5.336, 9.799, 15.242], [2.451, 7.58, 21.015], [4.541, 2.516, 12.784], [8.498, 0.244, 12.112], [7.526, 7.346, 20.972], [6.932, 8.337, 18.522], [7.413, -0.109, 15.298], [0.226, 9.903, 15.297], [6.417, 2.016, 14.817], [5.431, 8.319, 16.706], [0.515, 8.608, 13.875], [3.751, 7.066, 16.215], [2.533, 0.399, 20.931], [4.947, 2.804, 14.391], [6.241, 6.593, 14.45], [2.248, 2.098, 17.068], [7.886, 6.284, 15.496], [2.059, 0.636, 13.322], [6.297, 2.151, 18.171], [4.535, 4.38, 15.024], [2.766, 3.736, 16.765], [8.864, -0.111, 13.985]]}, "run_times": ["melt and quench of 2 cells with the learned potential PET-MAD, 64 runs (172 atoms): 2,296 to 7,483 s each on 4 vCPUs (AMD EPYC, Intel Xeon).", "r²SCAN relaxation, 128 runs (172 atoms): 174 to 1,281 s each on 16 vCPUs (AMD EPYC, Intel Xeon).", "HSE06 single point, 4 runs (172 atoms): 741 to 2,002 s each on 16 vCPUs (AMD EPYC, Intel Xeon)."]}